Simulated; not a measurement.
{"formula": "TaICl3", "space_group": "Immm", "property": "refractive index and optical absorption", "method": {"name": "r²SCAN+rVV10 by independent particles, moved to HSE06's gap, without excitons, local fields, phonons or spin–orbit coupling", "program": "dft", "known_error": "In our tests on 54 crystals with direct gaps over 1.2 eV, it missed the refractive index measured below the gap by 3% on average, while Abbe numbers were about a quarter too high, and absorption near the edge was often only half the measured."}, "notes": ["Local fields would lower the index and the absorption most for light polarised perpendicular to its chains. If p, d or f levels of I form a band edge, spin–orbit coupling mixes them, which can brighten a weak or forbidden transition, though not one that parity forbids, and can shrink the spread between polarisations.", "The onsets share the error of HSE06's gap. We have no test on such crystals, and in our tests on other compounds of early transition metals HSE06 was usually wider than the measured gap, mostly an edge of absorption, by 0.4 to 1.0 eV.", "Coordinates of k are in the reciprocal axes of the conventional cell.", "The remaining notes are on the crystal's structure and ground state.", "The gap of a halide in r²SCAN+rVV10 is typically 25 to 35% too narrow, by our tests."], "caution": "Some of these results are doubtful; see the notes after them.", "structure": {"cell": {"a": 7.156, "b": 8.07, "c": 9.682}, "sites": [["Ta", "4e", 0.2943, 0, 0], ["I", "4i", 0, 0, 0.2035], ["Cl", "4j", 0.5, 0, 0.2], ["Cl", "8n", 0.2624, 0.2843, 0]], "relaxed_in": "r²SCAN+rVV10", "starting_structure": "a calculated one, made by putting other elements into a structure from the Materials Project or the Crystallography Open Database and relaxing it with the learned potential PET-OMat"}, "values": {"refractive_index_at_long_wavelengths": 2.25, "electronic_permittivity": 5.08, "refractive_index_at_589_nm": 2.46, "refractive_index_at_589_nm_by_polarisation": {"along a": 2.61, "along b": 2.5, "along c": 2.26}, "birefringence_at_long_wavelengths": 0.281, "birefringence_at_589_nm": 0.351, "abbe_number": null, "onset_of_direct_absorption_at_1_per_μm_eV": 2.17, "onset_above_band_gap_eV": 0.02, "onset_of_direct_absorption_at_10_per_μm_eV": 2.91, "direct_absorption_at_589_nm_per_μm": 0, "efficiency_of_an_ideal_solar_cell_0.5_μm_thick_by_direct_absorption_percent": 14.2}, "ground_state": {"method": "r²SCAN+rVV10", "program": "dft", "energy_above_hull_meV_per_atom": 17, "magnetic_order": "none"}, "notes_on_the_results": {"notes": ["Every transition is moved up by 0.70 eV, which makes the least direct gap 2.15 eV, as in HSE06. That is also its band gap.", "The transition across r²SCAN+rVV10's least direct gap, at a point near k = (0, 0.19, 0), is weak: its Kane energy 2|p|²/m is 0.04 eV, as a mean over polarisations (0.00 along a, 0.13 along b and 0.00 along c). The first transition at that point whose mean Kane energy is 1 eV or more lies 1.90 eV higher.", "Some polarisation reaches 1 per μm at 2.15 eV, and at 2.67 eV all of them do, a spread of 0.52 eV. By axis, it is first reached at 2.66 eV along a, 2.15 eV along b and 2.18 eV along c. In between, the strongest absorption falls back to 0.33 per μm, at 2.42 eV.", "Up to 9 eV, the mean ε₂, smoothed by 0.1 eV, has peaks of 1.7 at 3.0 eV, 10 at 3.9 eV, 5.5 at 6.1 eV and 4.9 at 7.1 eV.", "The mean index rises by 0.1897 from 656 to 486 nm, for an Abbe number of 7.7, which doesn't count, since the crystal absorbs at or near those wavelengths.", "Sunlight (AM1.5G) offers 11.6 mA/cm² above the band gap of 2.15 eV, of which a film 500 nm thick on a mirror, with no reflection at its front, absorbs 8.4. With only the radiative loss of a perfect absorber with that gap, a film's efficiency would be 14.2%.", "Spin–orbit coupling, which is left out, narrows the least direct gap by 0.08 eV, and may move the onsets by as much. The absorption at 589 nm could then be much stronger."]}, "run_times": {"this_property": ["HSE06 single point with band energies (10 atoms, 4×4×4 k-mesh, bands at 2 k-points): 29 s on 16 vCPUs (Intel Xeon).", "r²SCAN+rVV10 single point with independent-particle optics (10 atoms, 4×4×4 k-mesh, 112 bands, k·p interpolation between the k-points): 47 s on 4 vCPUs (AMD EPYC).", "r²SCAN+rVV10 single point with independent-particle optics (10 atoms, 4×4×4 k-mesh, 1 k-point for the optics, 26 empty bands): 22 s on 4 vCPUs (AMD EPYC).", "Together these used 12 vCPU-minutes."]}}